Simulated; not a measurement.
{"formula": "RbTl2TaSe4", "space_group": "I-42m", "property": "electric field gradients and quadrupole couplings", "method": {"name": "r²SCAN+rVV10", "program": "dft", "known_error": "In our tests on 74 crystals, 83 quadrupole couplings of various elements lay typically 10% from the measured ones, and within 25% four times in five, though small ones can be far off."}, "notes": ["The gradients are for atoms at rest. Vzz is the tensor's principal value of largest size. A coupling is the size of eQVzz/h, for the isotope's tabulated quadrupole moment Q (Stone, IAEA, INDC(NDS)-0833, 2021).", "Spin–orbit coupling is left out, which can move the gradients at and beside Tl and Ta. In our tests it moved some heavy elements' by next to nothing, and Bi's in Bi₂Se₃ by over half.", "We haven't compared a gradient at Tl with measurement, so the known error doesn't cover it.", "The remaining notes are on the crystal's structure and ground state.", "The gap in r²SCAN+rVV10 is typically 20 to 30% too narrow, by our tests.", "With spin–orbit coupling a gap in r²SCAN+rVV10 is usually too narrow, so it needn't be nearer the real one than the gap without."], "values": {"sites": {"Rb": {"Vzz_1e21_V_per_m2": -4.67, "asymmetry": 0.0, "Vzz_axis": "along c", "isotope": "87Rb", "quadrupole_coupling_size_MHz": 15.1, "highest_NQR_line_MHz": 7.53}, "Tl": {"Vzz_1e21_V_per_m2": -13.6, "asymmetry": 0.18}, "Ta": {"Vzz_1e21_V_per_m2": 9.09, "asymmetry": 0.0, "isotope": "181Ta", "quadrupole_coupling_size_MHz": 697, "highest_NQR_line_MHz": 149}, "Se": {"Vzz_1e21_V_per_m2": -5.69, "asymmetry": 0.79}}}, "structure": {"cell": {"a": 7.869, "c": 8.208}, "sites": [["Rb", "2a", 0, 0, 0], ["Tl", "4c", 0, 0.5, 0], ["Ta", "2b", 0, 0, 0.5], ["Se", "8i", 0.1799, 0.1799, 0.3381]], "relaxed_in": "r²SCAN+rVV10", "starting_structure": "a calculated one from the Open Quantum Materials Database"}, "ground_state": {"method": "r²SCAN+rVV10", "program": "dft", "energy_above_hull_meV_per_atom": 6, "magnetic_order": "none"}, "run_times": {"this_property": ["r²SCAN+rVV10 single point with electric field gradients (8 atoms, 192 k-points): 26 s on 4 vCPUs (Intel Xeon)."]}}